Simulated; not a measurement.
{"series": "Ions by the loss of Me from ScMeₙ, in the gas", "what_changes": "the number of Me ligands, n", "about": "These values are gathered from the members' own records, and the series may have further members that aren't given here. A pair of members is compared in the methods that have both. The methods disagree on it if two put it in opposite orders, each by more than any stated margin, and it's otherwise too close to tell if one is within that margin. Signs are counted likewise. A percentage is null where the mean size is within the margin. Agreement between methods doesn't show that they're right.", "quantities": [{"quantity": "the threshold at 0 K of dissociative attachment, with the electron on what is lost, in eV", "methods_and_checks": ["A threshold is the least energy that an electron has to bring for the parts at rest, with no barrier or resonance calculated, and a negative one means that the step gives out energy. Single points in PySCF, in a triple-zeta basis with diffuse functions (quadruple zeta for CCSD(T)), on ωB97X-D3(BJ) structures, with a shared spin–orbit shift and, unless the value is vertical, zero-point energy. A member may never have been made. Each ion has the lowest form that any start reached. Other isomers weren't searched for, and may lie lower. Thresholds of attachment aren't checked against measurements."], "members": [{"member": "e⁻ + ScMe → Sc + CH3⁻", "note": "In ωB97M-V, ScMe is a mixture of spins (⟨S²⟩ is 0.18, against 0.00 for a pure singlet), and no energy is corrected for that.", "ωB97M-V": 2.21, "PBE0-D3(BJ)": 2.42, "r²SCAN-D4": 2.59, "B2GP-PLYP-D3(BJ)": 2.23, "CCSD(T)": 2.3}, {"member": "e⁻ + ScMe2 → ScMe + CH3⁻", "note": "In ωB97M-V, ScMe is a mixture of spins (⟨S²⟩ is 0.18, against 0.00 for a pure singlet), and no energy is corrected for that.", "ωB97M-V": 2.48, "PBE0-D3(BJ)": 2.72, "r²SCAN-D4": 2.69, "B2GP-PLYP-D3(BJ)": 2.61, "CCSD(T)": 2.45}, {"member": "e⁻ + ScMe3 → ScMe2 + CH3⁻", "ωB97M-V": 2.88, "PBE0-D3(BJ)": 2.87, "r²SCAN-D4": 2.8, "B2GP-PLYP-D3(BJ)": 2.91, "CCSD(T)": 2.98}], "agreement": {"margin": 0.05, "all methods": {"on_each_member's_sign": {"agree": 3, "disagree": 0}, "on_each_pair's_order": {"agree": 3, "disagree": 0}}, "PBE0-D3(BJ) against ωB97M-V": {"on_each_member's_sign": {"agree": 3, "disagree": 0}, "on_each_pair's_order": {"agree": 3, "disagree": 0}, "mean_difference": 0.147, "mean_absolute_difference_as_percent_of_the_mean_size": 6.1, "mean_absolute_difference_in_changes_between_members_as_percent_of_their_mean_size": 37.3}, "r²SCAN-D4 against ωB97M-V": {"on_each_member's_sign": {"agree": 3, "disagree": 0}, "on_each_pair's_order": {"agree": 3, "disagree": 0}, "mean_difference": 0.17, "mean_absolute_difference_as_percent_of_the_mean_size": 8.9, "mean_absolute_difference_in_changes_between_members_as_percent_of_their_mean_size": 68.7}, "B2GP-PLYP-D3(BJ) against ωB97M-V": {"on_each_member's_sign": {"agree": 3, "disagree": 0}, "on_each_pair's_order": {"agree": 3, "disagree": 0}, "mean_difference": 0.06, "mean_absolute_difference_as_percent_of_the_mean_size": 2.4, "mean_absolute_difference_in_changes_between_members_as_percent_of_their_mean_size": 16.4}, "CCSD(T) against ωB97M-V": {"on_each_member's_sign": {"agree": 3, "disagree": 0}, "on_each_pair's_order": {"agree": 3, "disagree": 0}, "mean_difference": 0.0533, "mean_absolute_difference_as_percent_of_the_mean_size": 2.9, "mean_absolute_difference_in_changes_between_members_as_percent_of_their_mean_size": 19.4}}}, {"quantity": "the threshold at 0 K of dissociative ionisation, in eV", "methods_and_checks": ["A threshold is the least energy that an electron has to bring for the parts at rest, with no barrier or resonance calculated, and a negative one means that the step gives out energy. Single points in PySCF, in a triple-zeta basis with diffuse functions (quadruple zeta for CCSD(T)), on ωB97X-D3(BJ) structures, with a shared spin–orbit shift and, unless the value is vertical, zero-point energy. A member may never have been made. Each ion has the lowest form that any start reached. Other isomers weren't searched for, and may lie lower. The check that follows covers only the members that are marked as within it. On 16 measured thresholds of dissociative ionisation (of halomethanes, three hydrides and three carbonyls), ωB97M-V is off by a mean of 0.25 eV (2.1%), which passes the limit of 3% that was set beforehand, as do its trends."], "members": [{"member": "e⁻ + ScMe → Sc⁺ + CH3 + 2 e⁻", "note": "In ωB97M-V, ScMe is a mixture of spins (⟨S²⟩ is 0.18, against 0.00 for a pure singlet), and no energy is corrected for that. In r²SCAN-D4, Sc⁺ slid away from the electronic state that it started in.", "ωB97M-V": 8.74, "PBE0-D3(BJ)": 8.68, "r²SCAN-D4": 8.58, "B2GP-PLYP-D3(BJ)": 8.65, "CCSD(T)": 8.91}, {"member": "e⁻ + ScMe2 → ScMe⁺ + CH3 + 2 e⁻", "ωB97M-V": 8.65, "PBE0-D3(BJ)": 8.72, "r²SCAN-D4": 8.63, "B2GP-PLYP-D3(BJ)": 8.76, "CCSD(T)": 8.95}, {"member": "e⁻ + ScMe3 → ScMe2⁺ + CH3 + 2 e⁻", "ωB97M-V": 8.93, "PBE0-D3(BJ)": 8.81, "r²SCAN-D4": 8.65, "B2GP-PLYP-D3(BJ)": 8.92, "CCSD(T)": 9.11}], "agreement": {"margin": 0.05, "all methods": {"on_each_member's_sign": {"agree": 3, "disagree": 0}, "on_each_pair's_order": {"agree": 1, "disagree": 1, "too_close_to_tell": 1}}, "PBE0-D3(BJ) against ωB97M-V": {"on_each_member's_sign": {"agree": 3, "disagree": 0}, "on_each_pair's_order": {"agree": 2, "disagree": 0, "too_close_to_tell": 1}, "mean_difference": -0.0367, "mean_absolute_difference_as_percent_of_the_mean_size": 0.9, "mean_absolute_difference_in_changes_between_members_as_percent_of_their_mean_size": 67.9}, "r²SCAN-D4 against ωB97M-V": {"on_each_member's_sign": {"agree": 3, "disagree": 0}, "on_each_pair's_order": {"agree": 1, "disagree": 0, "too_close_to_tell": 2}, "mean_difference": -0.153, "mean_absolute_difference_as_percent_of_the_mean_size": 1.7, "mean_absolute_difference_in_changes_between_members_as_percent_of_their_mean_size": 92.9}, "B2GP-PLYP-D3(BJ) against ωB97M-V": {"on_each_member's_sign": {"agree": 3, "disagree": 0}, "on_each_pair's_order": {"agree": 2, "disagree": 1}, "mean_difference": 0.00333, "mean_absolute_difference_as_percent_of_the_mean_size": 0.8, "mean_absolute_difference_in_changes_between_members_as_percent_of_their_mean_size": 71.4}, "CCSD(T) against ωB97M-V": {"on_each_member's_sign": {"agree": 3, "disagree": 0}, "on_each_pair's_order": {"agree": 2, "disagree": 0, "too_close_to_tell": 1}, "mean_difference": 0.217, "mean_absolute_difference_as_percent_of_the_mean_size": 2.5, "mean_absolute_difference_in_changes_between_members_as_percent_of_their_mean_size": 46.4}}}, {"quantity": "the threshold at 0 K of dissociative attachment, with the electron on what remains, in eV", "methods_and_checks": ["A threshold is the least energy that an electron has to bring for the parts at rest, with no barrier or resonance calculated, and a negative one means that the step gives out energy. Single points in PySCF, in a triple-zeta basis with diffuse functions (quadruple zeta for CCSD(T)), on ωB97X-D3(BJ) structures, with a shared spin–orbit shift and, unless the value is vertical, zero-point energy. A member may never have been made. Each ion has the lowest form that any start reached. Other isomers weren't searched for, and may lie lower. Thresholds of attachment aren't checked against measurements."], "members": [{"member": "e⁻ + ScMe2 → ScMe⁻ + CH3", "ωB97M-V": 1.97, "PBE0-D3(BJ)": 1.99, "r²SCAN-D4": 1.96, "B2GP-PLYP-D3(BJ)": 2.02, "CCSD(T)": 1.95}, {"member": "e⁻ + ScMe3 → ScMe2⁻ + CH3", "note": "In the reference determinant of CCSD(T), ScMe2⁻ is a mixture of spins (⟨S²⟩ is 0.45, against 0.00 for a pure singlet), which makes CCSD(T) less sure.", "ωB97M-V": 2.2, "PBE0-D3(BJ)": 2.14, "r²SCAN-D4": 1.94, "B2GP-PLYP-D3(BJ)": 2.09, "CCSD(T)": 2.08}], "agreement": {"margin": 0.05, "all methods": {"on_each_member's_sign": {"agree": 2, "disagree": 0}, "on_each_pair's_order": {"agree": 0, "disagree": 0, "too_close_to_tell": 1}}, "PBE0-D3(BJ) against ωB97M-V": {"on_each_member's_sign": {"agree": 2, "disagree": 0}, "on_each_pair's_order": {"agree": 1, "disagree": 0}, "mean_difference": -0.02, "mean_absolute_difference_as_percent_of_the_mean_size": 1.9, "mean_absolute_difference_in_changes_between_members_as_percent_of_their_mean_size": 34.8}, "r²SCAN-D4 against ωB97M-V": {"on_each_member's_sign": {"agree": 2, "disagree": 0}, "on_each_pair's_order": {"agree": 0, "disagree": 0, "too_close_to_tell": 1}, "mean_difference": -0.135, "mean_absolute_difference_as_percent_of_the_mean_size": 6.5, "mean_absolute_difference_in_changes_between_members_as_percent_of_their_mean_size": 108.7}, "B2GP-PLYP-D3(BJ) against ωB97M-V": {"on_each_member's_sign": {"agree": 2, "disagree": 0}, "on_each_pair's_order": {"agree": 1, "disagree": 0}, "mean_difference": -0.03, "mean_absolute_difference_as_percent_of_the_mean_size": 3.8, "mean_absolute_difference_in_changes_between_members_as_percent_of_their_mean_size": 69.6}, "CCSD(T) against ωB97M-V": {"on_each_member's_sign": {"agree": 2, "disagree": 0}, "on_each_pair's_order": {"agree": 1, "disagree": 0}, "mean_difference": -0.07, "mean_absolute_difference_as_percent_of_the_mean_size": 3.4, "mean_absolute_difference_in_changes_between_members_as_percent_of_their_mean_size": 43.5}}}]}